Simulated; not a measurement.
{"formula": "C26H22N2O10S2", "space_group": "P-1", "property": "Bader charges", "method": {"name": "r²SCAN+rVV10, with Bader's analysis of the density", "program": "our DFT code", "known_error": "In our tests on over 100 crystals, our DFT code's and VASP's mean charges of an element differed by 0.01 e in the median, and by about 0.3 e at most, in perchlorates, where our DFT code's match a calculation with all the electrons."}, "notes": ["Sites are numbered by element in the order of the structure's list, and are given only where an element's atoms differ by 0.05 e or more.", "A Bader charge is not an oxidation state: in a salt it's usually smaller, and in an alloy it also counts how the atoms share the space.", "Our own script averages the atoms' charges, and gives any maximum of the density on a bond between two like atoms of a non-metal or metalloid to those atoms.", "The remaining notes are on the crystal's structure and ground state.", "In a crystal of molecules, the gap in r²SCAN+rVV10 was typically 35 to 45% narrower than by G₀W₀ in our tests."], "structure": {"cell": {"a": 7.289, "b": 7.767, "c": 11.084, "alpha": 86.52, "beta": 88.38, "gamma": 70.46}, "sites": [["C", "2i", 0.0023, 0.0823, 0.4788], ["C", "2i", 0.0514, 0.2943, 0.3182], ["C", "2i", 0.0848, 0.1136, 0.3626], ["C", "2i", 0.1199, 0.3282, 0.2054], ["C", "2i", 0.1939, 0.971, 0.2911], ["C", "2i", 0.2579, 0.0124, 0.1792], ["C", "2i", 0.2541, 0.8268, 0.8872], ["C", "2i", 0.281, 0.9501, 0.7976], ["C", "2i", 0.3364, 0.6399, 0.8727], ["C", "2i", 0.3848, 0.8883, 0.6928], ["C", "2i", 0.4115, 0.3686, 0.4295], ["C", "2i", 0.4447, 0.5763, 0.7696], ["C", "2i", 0.468, 0.7004, 0.6791], ["H", "2i", 0.0308, 0.5914, 0.6296], ["H", "2i", 0.0612, 0.7971, 0.4697], ["H", "2i", 0.0979, 0.4648, 0.1662], ["H", "2i", 0.1657, 0.8748, 0.9664], ["H", "2i", 0.2274, 0.8288, 0.3216], ["H", "2i", 0.2657, 0.2116, 0.0516], ["H", "2i", 0.3136, 0.5433, 0.9411], ["H", "2i", 0.344, 0.9101, 0.1198], ["H", "2i", 0.339, 0.2833, 0.5846], ["H", "2i", 0.4032, 0.9834, 0.6222], ["H", "2i", 0.4911, 0.5692, 0.242], ["O", "2i", 0, 0.2273, 0.8795], ["O", "2i", 0.1871, 0.284, 0.7045], ["O", "2i", 0.3043, 0.526, 0.437], ["O", "2i", 0.3328, 0.2175, 0.9047], ["O", "2i", 0.4295, 0.2382, 0.5162], ["N", "2i", 0.2191, 0.1876, 0.1388], ["S", "2i", 0.1909, 0.1883, 0.8226]], "relaxed_in": "r²SCAN+rVV10", "starting_structure": "a measured one from the Crystallography Open Database"}, "values": {"mean_charges_e": {"C": 0.18, "H": 0.21, "O": -1.34, "N": -1.38, "S": 3.4}, "charges_of_unlike_sites_e": {"C1": -0.02, "C2": 0.02, "C3": 0.01, "C4": 0.48, "C5": 0.03, "C6": 0.48, "C7": -0.03, "C8": -0.2, "C9": -0.02, "C10": -0.01, "C11": 1.67, "C12": -0.02, "C13": -0.02, "H1": 0.14, "H2": 0.12, "H3": 0.16, "H4": 0.11, "H5": 0.13, "H6": 0.55, "H7": 0.08, "H8": 0.16, "H9": 0.65, "H10": 0.12, "H11": 0.09, "O1": -1.41, "O2": -1.41, "O3": -1.25, "O4": -1.4, "O5": -1.22}, "mean_basin_volumes_Å3": {"C": 10.0, "H": 5.1, "O": 17.7, "N": 13.4, "S": 5.1}}, "ground_state": {"method": "r²SCAN+rVV10", "program": "our DFT code", "energy_above_hull_meV_per_atom": 207, "magnetic_order": "none"}, "run_times": {"this_property": ["Our DFT code, r²SCAN+rVV10 single point with Bader charges (62 atoms, 75 k-points): 35 s on 16 vCPUs (AMD EPYC)."]}}